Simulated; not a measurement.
{"material": "amorphous Si₂Sm₂O₇ on GaN", "family": "amorphous insulators on GaN and silicon carbide", "design": {"channel": "GaN", "host": "Si", "guest": "Sm", "share": 0.5, "nitrogen": 0}, "what": "one cell of amorphous Si₂Sm₂O₇", "formula": "Sm20O70Si20", "method": "Quenched from the melt with the learned potential PET-MAD, which also gave the vibrations, and relaxed with its cell in r²SCAN (our DFT code). The gap with vibrations is from one snapshot, so its difference from the gap at rest is noisy. A gap is at Γ. It passes over one filled level for every 20 anions, and up to as many empty ones that are spread over fewer than ten atoms. The optical permittivity is from r²SCAN in VASP.", "check_against_measurements": {"summary": "Barriers for holes were compared with 18 photoemission values from three groups, mostly of simple oxides on GaN. A change of insulator within one group's values was 0.63 eV off, against 1.03 eV for predicting no change, but among the metal oxides alone it was hardly better than predicting no change. Barriers for electrons failed the same check (1.6 eV off, no better than no change), and oxynitrides, the interface's own dipole and the other properties are unchecked.", "properties": {"barrier for holes": {"bar": "missed, with an error in a change of 0.63 eV, where 0.5 was allowed and predicting no change gives 1.03", "least_change_taken_as_resolved": "0.65 eV"}}, "failed": {"barrier for electrons": "an error in a change of 1.63 eV, against a bar of 0.50 and 1.60 for predicting no change"}}, "known_limit": "Against 12 measured cases on GaN and SiC, ten of this method's conduction edges were within about 0.8 eV, as often high as low. MgO's was about 3 eV too low, and that of an oxide of Al and Ti 1.5 eV too high. So a change in the barrier for electrons between insulators was no better than predicting none. Where our DFT code holds a lanthanide's 4f shell in the core, it uses pslibrary's PAW files with an added f projector. That projector was set by agreement with VASP, so a repeat in VASP isn't wholly independent.", "caveats": ["The learned potential treated Sm as Y. DFT has Sm with its 4f shell in the core, so the edges leave out any 4f levels.", "By our own rule, a cell is partly crystallised if its cations' strongest Bragg peak is over half a perfect crystal's. Glassy ones have 0.15 to 0.4 of it, and some lie between.", "The hybrid's gaps of these glasses can miss those of real films by about 2 eV either way. Silica's is 9.9 eV against a measured 8.9 (Afanas'ev and Stesmans, 2000), and MgO's barriers on GaN are 2.3 eV for holes and 0.1 for electrons, against a measured 1.2 and 2.8 (Supardan and colleagues, 2019)."], "quench_ps": 13.8, "partly_crystallised": false, "density_g_cm3": 4.956, "optical_permittivity_zz": 3.066, "gap_ev": {"r2scan": 4.894, "hse06": 5.962, "dielectric_dependent_pbe0": 7.43, "dielectric_dependent_pbe0_with_vibrations": 7.211}, "cations": {"Si": {"anions_around": 4.0, "median_bond_angstrom": 1.632}, "Sm": {"anions_around": 7.15, "median_bond_angstrom": 2.41}}, "largest_force_left_ev_angstrom": 0.029, "structure_from_learned_potential": {"lattice_angstrom": [[11.5, 0.0, 0.0], [0.0, 11.5, 0.0], [0.0, 0.0, 11.5]], "sites_fractional": [["O", 0.2746, 0.0801, 0.9429], ["Si", 0.1987, 0.9727, 0.6775], ["O", 0.1812, 0.8832, 0.0055], ["O", 0.8804, 0.8918, 0.4176], ["Si", 0.0202, 0.2798, 0.5672], ["O", 0.5862, 0.4173, 0.3657], ["Si", 0.097, 0.3472, 0.9761], ["O", 0.7077, 0.7661, 0.7831], ["O", 0.5236, 0.8713, 0.8141], ["Sm", 0.2045, 0.8571, 0.2042], ["O", 0.7735, 0.4096, 0.5989], ["Sm", 0.8283, 0.0693, 0.382], ["O", 0.9848, 0.2618, 0.9747], ["Sm", 0.9495, 0.1388, 0.8211], ["O", 0.1752, 0.351, 0.8586], ["O", 0.7938, 0.5832, 0.3689], ["O", 0.7122, 0.3084, 0.0638], ["Sm", 0.9928, 0.8436, 0.9479], ["Si", 0.7176, 0.3963, 0.7247], ["O", 0.7457, 0.2315, 0.3005], ["O", 0.9281, 0.2161, 0.4806], ["Si", 0.8135, 0.8471, 0.7128], ["Si", 0.7067, 0.2512, 0.9364], ["O", 0.3932, 0.2342, 0.7663], ["Sm", 0.3597, 0.2836, 0.9573], ["O", 0.1943, 0.5311, 0.621], ["O", 0.1452, 0.978, 0.3528], ["O", 0.8597, 0.9352, 0.8136], ["Si", 0.4542, 0.3936, 0.4123], ["Sm", 0.4674, 0.9781, 0.6396], ["O", 0.134, 0.4848, 0.2478], ["O", 0.983, 0.54, 0.7106], ["Sm", 0.2117, 0.6009, 0.3854], ["O", 0.0496, 0.4679, 0.0362], ["O", 0.34, 0.7115, 0.492], ["Sm", 0.2794, 0.3511, 0.2233], ["O", 0.9747, 0.8557, 0.1343], ["Sm", 0.2542, 0.7174, 0.6923], ["O", 0.5303, 0.0619, 0.2472], ["Sm", 0.3091, 0.184, 0.473], ["O", 0.1647, 0.0557, 0.1483], ["Si", 0.4235, 0.7526, 0.3839], ["Sm", 0.8095, 0.387, 0.4158], ["O", 0.9289, 0.376, 0.2228], ["O", 0.1219, 0.7401, 0.3129], ["O", 0.3989, 0.3608, 0.5376], ["O", 0.0949, 0.7257, 0.8024], ["Sm", 0.0456, 0.8311, 0.4542], ["Sm", 0.8728, 0.2079, 0.1358], ["O", 0.4862, 0.0883, 0.4782], ["O", 0.7097, 0.5059, 0.8124], ["O", 0.5087, 0.6414, 0.7622], ["O", 0.5786, 0.0951, 0.7382], ["Si", 0.1159, 0.0942, 0.2773], ["O", 0.1982, 0.2988, 0.0656], ["O", 0.0933, 0.0353, 0.738], ["O", 0.3858, 0.4708, 0.8573], ["O", 0.9831, 0.2683, 0.6988], ["O", 0.7733, 0.2958, 0.8188], ["O", 0.7022, 0.5822, 0.1477], ["O", 0.5299, 0.0018, 0.0132], ["O", 0.422, 0.1806, 0.11], ["O", 0.7994, 0.0051, 0.1904], ["Si", 0.9723, 0.6648, 0.772], ["O", 0.4209, 0.2741, 0.3377], ["O", 0.7763, 0.8393, 0.0252], ["Si", 0.1627, 0.0297, 0.0085], ["Sm", 0.719, 0.79, 0.4466], ["Si", 0.5271, 0.0014, 0.376], ["O", 0.1955, 0.2019, 0.3196], ["O", 0.3532, 0.7128, 0.2631], ["O", 0.368, 0.9374, 0.1367], ["O", 0.289, 0.0484, 0.5991], ["O", 0.4443, 0.4093, 0.1303], ["O", 0.5516, 0.8013, 0.6011], ["Si", 0.8052, 0.6269, 0.2365], ["Sm", 0.3678, 0.8905, 0.9352], ["Si", 0.8358, 0.8748, 0.1543], ["Sm", 0.7233, 0.6247, 0.9506], ["O", 0.5663, 0.2451, 0.9059], ["O", 0.901, 0.6724, 0.892], ["O", 0.7534, 0.9074, 0.6075], ["O", 0.5899, 0.3337, 0.6978], ["O", 0.9319, 0.599, 0.1783], ["O", 0.9813, 0.1225, 0.2674], ["O", 0.5218, 0.6233, 0.9937], ["O", 0.657, 0.9597, 0.3982], ["O", 0.0071, 0.419, 0.5167], ["Si", 0.4559, 0.0448, 0.1254], ["Si", 0.0109, 0.4799, 0.1739], ["Si", 0.4349, 0.6, 0.8825], ["Sm", 0.2774, 0.375, 0.6988], ["O", 0.4319, 0.8959, 0.386], ["O", 0.553, 0.7002, 0.3638], ["O", 0.7858, 0.7705, 0.2433], ["O", 0.9083, 0.7504, 0.674], ["O", 0.0507, 0.6417, 0.5045], ["O", 0.3036, 0.9036, 0.7533], ["Si", 0.0533, 0.5314, 0.5888], ["Si", 0.5713, 0.7634, 0.7332], ["O", 0.0299, 0.0375, 0.9659], ["O", 0.1575, 0.8587, 0.6033], ["Si", 0.5336, 0.2252, 0.7648], ["Sm", 0.5077, 0.5773, 0.1995], ["Sm", 0.5763, 0.2744, 0.2131], ["Sm", 0.6795, 0.9636, 0.9102], ["O", 0.3707, 0.4902, 0.3471], ["O", 0.773, 0.1258, 0.9519], ["O", 0.1641, 0.2692, 0.5659], ["O", 0.334, 0.7006, 0.8804]]}, "structure_after_r2scan": {"lattice_angstrom": [[11.483, -0.106, 0.069], [-0.106, 11.323, 0.32], [0.069, 0.32, 12.093]], "sites_fractional": [["O", 0.2693, 0.0764, 0.9484], ["Si", 0.2334, 0.003, 0.687], ["O", 0.1698, 0.8733, 0.0022], ["O", 0.8872, 0.8978, 0.4465], ["Si", 0.0303, 0.2938, 0.5226], ["O", 0.5903, 0.4106, 0.3823], ["Si", 0.1027, 0.361, 0.9743], ["O", 0.6816, 0.7098, 0.7848], ["O", 0.5347, 0.8507, 0.8523], ["Sm", 0.1824, 0.8417, 0.2011], ["O", 0.788, 0.4218, 0.5844], ["Sm", 0.8338, 0.0749, 0.3748], ["O", 0.9801, 0.2875, 0.9717], ["Sm", 0.9923, 0.1924, 0.8135], ["O", 0.1616, 0.3332, 0.8535], ["O", 0.8008, 0.5915, 0.3456], ["O", 0.7337, 0.3583, 0.0119], ["Sm", 0.975, 0.8281, 0.9389], ["Si", 0.7281, 0.3805, 0.6985], ["O", 0.7524, 0.242, 0.281], ["O", 0.9153, 0.2383, 0.4697], ["Si", 0.7666, 0.8075, 0.713], ["Si", 0.7281, 0.2676, 0.9129], ["O", 0.4073, 0.2445, 0.7661], ["Sm", 0.3489, 0.2664, 0.9436], ["O", 0.2039, 0.4919, 0.6382], ["O", 0.1585, 0.9882, 0.338], ["O", 0.8199, 0.9009, 0.7964], ["Si", 0.452, 0.3844, 0.4073], ["Sm", 0.4939, 0.9489, 0.6402], ["O", 0.1426, 0.5097, 0.2288], ["O", 0.9809, 0.5253, 0.7133], ["Sm", 0.2012, 0.5865, 0.4002], ["O", 0.0674, 0.4873, 0.0268], ["O", 0.3213, 0.7193, 0.5031], ["Sm", 0.2955, 0.3801, 0.1906], ["O", 0.9848, 0.8599, 0.1306], ["Sm", 0.252, 0.7186, 0.6932], ["O", 0.5189, 0.0606, 0.2525], ["Sm", 0.3198, 0.1444, 0.4266], ["O", 0.13, 0.0507, 0.1285], ["Si", 0.4108, 0.7622, 0.4044], ["Sm", 0.7933, 0.3951, 0.4029], ["O", 0.9388, 0.3919, 0.2058], ["O", 0.1016, 0.7351, 0.3374], ["O", 0.3895, 0.3274, 0.5179], ["O", 0.0669, 0.7329, 0.7864], ["Sm", 0.0645, 0.846, 0.4747], ["Sm", 0.881, 0.219, 0.1292], ["O", 0.5259, 0.0899, 0.4719], ["O", 0.6944, 0.4716, 0.7889], ["O", 0.5175, 0.6114, 0.8921], ["O", 0.5746, 0.0764, 0.7513], ["Si", 0.124, 0.1017, 0.253], ["O", 0.19, 0.2952, 0.0603], ["O", 0.1541, 0.1047, 0.733], ["O", 0.3425, 0.4682, 0.9802], ["O", 0.0327, 0.2968, 0.6556], ["O", 0.7996, 0.2835, 0.7903], ["O", 0.7036, 0.6013, 0.142], ["O", 0.528, 0.9969, 0.033], ["O", 0.4324, 0.1894, 0.1027], ["O", 0.8195, 0.0182, 0.1905], ["Si", 0.9531, 0.6536, 0.761], ["O", 0.4243, 0.2801, 0.319], ["O", 0.7939, 0.8657, 0.0275], ["Si", 0.1503, 0.019, 0.9996], ["Sm", 0.7366, 0.7686, 0.4414], ["Si", 0.5425, 0.9994, 0.3767], ["O", 0.2203, 0.2026, 0.2691], ["O", 0.3438, 0.7296, 0.2912], ["O", 0.3469, 0.9523, 0.1472], ["O", 0.3302, 0.0732, 0.6055], ["O", 0.4875, 0.4436, 0.1507], ["O", 0.4646, 0.7343, 0.6879], ["Si", 0.8124, 0.6411, 0.2172], ["Sm", 0.3669, 0.8793, 0.9542], ["Si", 0.8495, 0.8902, 0.1491], ["Sm", 0.7172, 0.5582, 0.9438], ["O", 0.5887, 0.2449, 0.8852], ["O", 0.8844, 0.6451, 0.88], ["O", 0.6861, 0.8577, 0.6128], ["O", 0.6142, 0.2977, 0.6685], ["O", 0.9375, 0.6161, 0.156], ["O", 0.9932, 0.1414, 0.272], ["O", 0.4059, 0.6831, 0.0659], ["O", 0.6674, 0.9423, 0.3769], ["O", 0.0345, 0.4448, 0.495], ["Si", 0.4507, 0.0475, 0.1324], ["Si", 0.0221, 0.4983, 0.1576], ["Si", 0.3845, 0.6029, 0.9587], ["Sm", 0.2485, 0.2929, 0.6611], ["O", 0.4318, 0.9073, 0.4125], ["O", 0.5421, 0.7106, 0.3946], ["O", 0.7958, 0.7841, 0.2374], ["O", 0.8708, 0.7253, 0.6661], ["O", 0.0862, 0.6559, 0.5564], ["O", 0.3188, 0.9188, 0.765], ["Si", 0.0695, 0.5199, 0.6079], ["Si", 0.5402, 0.7224, 0.7978], ["O", 0.0298, 0.032, 0.9322], ["O", 0.1678, 0.9019, 0.6193], ["Si", 0.5434, 0.2144, 0.7584], ["Sm", 0.5071, 0.6147, 0.2215], ["Sm", 0.5801, 0.286, 0.2034], ["Sm", 0.6793, 0.9802, 0.9154], ["O", 0.3759, 0.4944, 0.3509], ["O", 0.7824, 0.1448, 0.9626], ["O", 0.1565, 0.2414, 0.4924], ["O", 0.3108, 0.6888, 0.8754]]}, "run_times": ["r²SCAN and HSE06 on the channel's crystal in our DFT code (4 atoms): 11 s on 16 vCPUs (Intel Xeon).", "melt, quench and vibrations of the glass with PET-MAD, 6 runs (110 atoms): 1,749 to 2,078 s each on 4 vCPUs (AMD EPYC).", "r²SCAN relaxation of the glass in our DFT code, 6 runs (110 atoms): 252 to 716 s each on 16 vCPUs (Intel Xeon).", "levels of the glass in our DFT code, once with HSE06 and twice with dielectric-dependent PBE0, 6 runs (110 atoms): 326 to 575 s each on 16 vCPUs (Intel Xeon).", "melt and quench of the insulator on the channel with PET-MAD, 10 runs (287 atoms): 1,503 to 2,145 s each on 16 vCPUs (AMD EPYC).", "r²SCAN relaxation of the stack in our DFT code, 10 runs (377 atoms): 416 to 1,631 s each on 16 vCPUs (Intel Xeon)."]}